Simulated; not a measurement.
{"formula": "BaNi2Ge", "space_group": "Pmmn", "property": "phonon-limited electrical resistivity", "method": {"name": "Harmonic phonons and their coupling to the electrons by linear response in r²SCAN, without spin–orbit coupling, and then the Boltzmann equation, whose result our own script scales to the converged plasma energy", "program": "dft", "known_error": "In our tests it gave 0.35 to 1.6 times the measured resistivities of 37 compounds, and typically 0.85 times."}, "notes": ["The mesh of phonons stands for a supercell 12 Å wide. The electrons' smearing of 0.4 eV, with which the phonons were calculated, can hide a weak charge-density wave. For the sums over the Fermi surface, the phonons and their coupling were interpolated onto a much denser mesh.", "The resistivity that is given without an axis is the inverse of the conductivity's mean over directions, the mean free path is a mean too, and the plasma energy a root mean square.", "In our tests on 20 superconductors, λ in r²SCAN was typically 1.5 times the value inferred from experiment."], "caution": "Some of these results are doubtful; see the notes after them.", "structure": {"origin_choice": 2, "cell": {"a": 4.128, "b": 6.658, "c": 5.968}, "sites": [["Ba", "2a", 0.25, 0.25, 0.1204], ["Ni", "4e", 0.25, 0.0655, 0.5922], ["Ge", "2b", 0.25, 0.75, 0.3979]], "relaxed_in": "r²SCAN", "starting_structure": "a calculated one from the Open Quantum Materials Database"}, "values": {"resistivity_300K_microohm_cm": 20, "resistivity_by_axis_300K_microohm_cm": {"a": 16, "b": 12, "c": 190}, "resistivity_rise_300K_percent_per_K": 0.35, "resistivity_77K_microohm_cm": 3.6, "resistivity_of_8nm_wire_along_best_of_three_axes_300K_microohm_cm": 19, "current_weighted_mean_free_path_300K_nm": 11, "drude_lifetime_300K_fs": 20, "electronic_thermal_conductivity_by_wiedemann_franz_300K_W_per_m_K": 37, "plasma_energy_eV": 3.5, "plasma_energy_by_axis_eV": {"a": 4.1, "b": 4.3, "c": 1.3}, "root_mean_square_fermi_speed_1e6_m_per_s": 0.48, "states_of_both_spins_at_fermi_level_per_eV_per_atom": 0.42, "electron_phonon_coupling_lambda": 0.22, "transport_electron_phonon_coupling": 0.21, "phonon_energy_below_which_half_of_the_transport_coupling_lies_meV": 14, "phonon_energy_below_which_half_of_the_resistivity_at_77K_lies_meV": 12}, "ground_state": {"method": "r²SCAN", "program": "dft", "energy_above_hull_meV_per_atom": 19, "magnetic_order": "none"}, "notes_on_the_results": {"notes": ["The density of states is averaged over much less than 0.1 eV, and a mean over that range differs from it.", "In μΩ cm, the resistivity is 1207 times the transport coupling, λ_tr, over the square of the plasma energy in eV, times 0.97 for how fully 300 K excites the phonons, and times 0.96 for the rest: the current favours the states that scatter least, and the bands change within kT of the Fermi level. The rise with temperature and the value at 77 K are by Ziman's formula, which at 77 K lay 10 to 80% above the full Boltzmann equation in our tests.", "The wire is a square one along b, the best of three directions at right angles, whose walls scatter every electron diffusely. Wires in other directions may differ: in our two tests on cubic metals, they gave up to 7% more in NiAl, and about twice as much in ReO₃.", "The mean free path isn't scaled to the converged plasma energy, and its convergence with the mesh for the Fermi surface wasn't checked. With an eighth of the points on the mesh for the Fermi surface, the resistivity comes out 1% lower, and the wire's differs by 1%. The full mesh's density of states is within 3% of the converged one. The phonons' own mesh wasn't refined. At q = (0, 0.5, 0), q = (0, 0.5, 0.5), q = (0.5, 0, 0), q = (0.5, 0, 0.5), q = (0.5, 0.5, 0) and q = (0.5, 0.5, 0.5) in the reciprocal axes of the cell that is given, where a distortion would double the primitive cell, the phonons are merely interpolated, so an instability there could be missed."]}, "run_times": {"this_property": ["r²SCAN single point, 2 runs (8 atoms): 6 s (60 k-points) and 22 s (540 k-points) on 4 vCPUs (AMD EPYC).", "r²SCAN relaxation (8 atoms, 240 k-points, 3 steps): 7 s on 16 vCPUs (AMD EPYC).", "r²SCAN DFPT electron–phonon coupling with its ground state, Boltzmann resistivity and Eliashberg equations (8 atoms, 324 k-points, 12-point q-mesh, 6,144-point fine k- and q-mesh): 21 min on 60 vCPUs (Intel Xeon).", "Together these used 21 vCPU-hours."]}}